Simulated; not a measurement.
{"material": "RhSi on c-BN(110)", "family": "contacts to nitride semiconductors", "design": {"semiconductor": "c-BN", "face": "(110)", "contact": "RhSi"}, "name": "RhSi on c-BN(110)", "semiconductor": "c-BN", "semiconductor_face": "(110)", "contact": "RhSi", "contact_structure": "FeSi type", "contact_space_group": "P2_13", "spin": "none, so any magnetic order is left out", "terminating_element": null, "segregated_element": null, "method": "Periodic cells of alternating semiconductor and contact, each with two interfaces and its own orientation of the contact, which takes the strain. The learned potential PET-MAD chose each cell's endings and arrangement. Our DFT code then relaxed all but the semiconductor's middle in r²SCAN (PAW, 480 eV). A barrier joins r²SCAN's Fermi level to the bulk's HSE06 band edges through the electrostatic potential in that middle, with spin–orbit coupling in the valence edge. It and the interface energy are means of the cell's two interfaces. The interface energy is against the bulk semiconductor and the strained contact, whose strain energy is the learned potential's, at the chemical potentials given, which are in the middle of any range that is left free, and against the pure element for any added atoms. That with no reservoir has each cell at the potentials that favour it least, of those that the two crystals allow. A relaxation has settled once its forces are under 0.12 eV/Å and the next step promises under 0.03 eV, or once they are under 0.35 eV/Å and two steps have gained under 0.03 eV.", "check_against_measurements": {"summary": "This method failed its comparison with measurements on such contacts. Against published electron barriers of 13 contacts on GaN and AlN, it was 1.16 eV off (root mean square), though studies of n-type and p-type layers differ by more than that among themselves. Within one study, the difference between two contacts was 1.00 eV off, which is worse than the 0.42 eV of predicting none. AlGaN₂, BN, most compounds and interface energies are unchecked. That comparison came before the search was made to favour stoichiometric faces, and a rerun of most of its cases was still worse than predicting none. The calculated gaps of GaN and AlN are 3.15 and 5.61 eV, against a measured 3.43 (Liu et al., MRS Proceedings) and 6.02 (Physical Review B 82, 075208, 2010). So these values are this method's, and aren't known to be a real contact's.", "properties": {}}, "notes": ["every interface is clean and at 0 K; the search lets the outer 3 to 4 Å of each crystal mix, which for a reactive metal can take up most or all of the contact, as that may be only 11 Å thick", "the search is short and can miss the lowest arrangement, and the barriers have no image lowering or band bending", "the k-mesh is shifted to leave out the zone's centre, so states at a band's very edge aren't sampled; a negative barrier means that the Fermi level lies in the band, and its size is rough", "VASP supplied the band edges' small steps from the k-mesh to the true extrema, and the spin–orbit shift", "in choosing the cells, any more or less N than a stoichiometric face has was priced at whichever end of the semiconductor's range of chemical potentials favours it least"], "electron_barrier_eV": 2.79, "hole_barrier_eV": 3.0, "hse06_band_gap_eV": 5.78, "interface_energy_J_per_m2": 3.61, "interface_energy_with_no_reservoir_J_per_m2": 3.73, "values_are": "means over the cells", "cells_without_a_result": 0, "barrier_standard_error_eV": 0.32, "barrier_standard_error_is": "from these cells' scatter", "chemical_potentials_against_the_elements_eV": {"B": -1.32, "N": -1.32, "Rh": -0.81, "Si": -0.81}, "cells": [{"contact_face": "(110)", "contact_strains_percent": [-5.5, -5.5], "area_angstrom2": 27.7, "formula": "B42N42Rh16Si16", "electron_barrier_eV": 3.11, "hole_barrier_eV": 2.68, "interface_energy_J_per_m2": 3.59, "rough_electron_barriers_at_the_semiconductors_upper_and_lower_faces_from_the_field_in_its_middle_eV": [3.27, 2.94], "k_mesh": [6, 4, 1], "largest_force_eV_per_angstrom": 0.328, "relaxation_settled": true, "thickest_mixed_layer_angstrom": 0.0, "contact_atoms": 32, "contact_atoms_over_3.6_angstrom_from_the_semiconductors": 21, "structure_from_the_learned_potential": {"lattice_angstrom": [[2.555, 3.613, 0.0], [-5.11, 3.613, 0.0], [-1.43, 1.078, 32.961]], "species": ["Si", "Rh", "Si", "Rh", "Rh", "Rh", "Si", "Si", "Si", "B", "N", "N", "B", "B", "N", "N", "N", "B", "B", "B", "N", "B", "B", "N", "N", "B", "N", "B", "N", "N", "B", "B", "N", "N", "N", "N", "B", "B", "B", "N", "N", "N", "B", "B", "B", "N", "N", "N", "B", "B", "B", "N", "N", "N", "B", "B", "B", "N", "N", "N", "B", "B", "B", "N", "N", "N", "B", "B", "B", "N", "B", "B", "B", "N", "N", "N", "N", "B", "N", "B", "B", "B", "B", "N", "B", "N", "N", "B", "N", "N", "B", "N", "B", "Rh", "Si", "Si", "Rh", "Rh", "Rh", "Si", "Si", "Si", "Rh", "Rh", "Rh", "Rh", "Si", "Si", "Si", "Si", "Rh", "Rh", "Rh", "Rh", "Si", "Si"], "cartesian_positions_angstrom": [[1.879, 3.396, -13.124], [-3.917, 4.871, -12.529], [-1.588, 4.524, -12.466], [-2.511, 2.408, -11.896], [-2.521, 6.72, -10.747], [-0.134, 3.355, -10.645], [-3.91, 5.07, -10.048], [-1.202, 1.422, -10.041], [-0.879, 5.709, -9.608], [-0.016, 3.648, -8.277], [-1.292, 4.471, -8.275], [-3.829, 4.502, -8.274], [0.004, 0.034, -8.267], [-2.588, 3.546, -8.268], [1.276, 4.492, -8.256], [-0.0, 2.691, -7.061], [-2.548, 6.298, -7.052], [1.282, 1.807, -7.033], [-1.275, 1.802, -7.002], [-1.284, 5.39, -6.986], [-2.562, 2.674, -6.983], [0.007, 0.007, -5.739], [0.003, 3.613, -5.741], [-3.831, 4.521, -5.754], [-1.274, 0.895, -5.746], [-2.558, 3.603, -5.723], [-1.28, 4.502, -5.74], [1.277, 1.81, -4.466], [-0.0, 2.713, -4.479], [-2.552, 6.324, -4.479], [-1.274, 1.806, -4.461], [-1.278, 5.414, -4.46], [-2.558, 2.704, -4.46], [-1.278, 4.517, -3.194], [-3.832, 4.517, -3.194], [-1.278, 0.903, -3.194], [-2.555, 3.613, -3.194], [-5.11, 3.613, -3.194], [0.0, 3.613, -3.194], [-2.555, 2.71, -1.916], [-2.555, 6.323, -1.916], [0.0, 2.71, -1.916], [-1.278, 5.42, -1.916], [1.278, 1.807, -1.916], [-1.278, 1.807, -1.916], [-1.278, 4.517, -0.639], [-3.832, 4.517, -0.639], [-1.278, 0.903, -0.639], [-2.555, 3.613, -0.639], [0.0, 0.0, -0.639], [0.0, 3.613, -0.639], [-2.555, 2.71, 0.639], [-2.555, 6.323, 0.639], [0.0, 2.71, 0.639], [-1.278, 5.42, 0.639], [-3.832, 5.42, 0.639], [-1.278, 1.807, 0.639], [-1.278, 4.517, 1.916], [-3.832, 4.517, 1.916], [-1.278, 0.903, 1.916], [-2.555, 3.613, 1.916], [-5.11, 3.613, 1.916], [0.0, 3.613, 1.916], [-2.555, 2.71, 3.194], [-2.555, 6.323, 3.194], [0.0, 2.71, 3.194], [-1.278, 5.42, 3.194], [1.278, 1.807, 3.194], [-1.278, 1.807, 3.194], [-1.282, 4.52, 4.466], [-0.003, 3.615, 4.462], [-2.554, 3.614, 4.46], [0.002, 0.003, 4.465], [-3.832, 4.521, 4.472], [-1.278, 0.903, 4.476], [-2.562, 2.698, 5.729], [0.002, 2.706, 5.743], [-1.283, 5.421, 5.722], [-2.555, 6.327, 5.746], [-1.281, 1.811, 5.739], [1.283, 1.815, 5.736], [0.003, 3.606, 7.003], [-2.57, 3.585, 7.001], [-1.29, 4.487, 7.006], [0.002, 0.016, 7.014], [-3.829, 4.508, 7.022], [1.273, 4.502, 7.052], [-1.31, 5.432, 8.222], [-2.59, 2.663, 8.25], [0.006, 2.68, 8.262], [-3.784, 5.449, 8.256], [-2.541, 6.334, 8.273], [-1.311, 1.849, 8.285], [-2.526, 4.048, 9.825], [-0.252, 3.524, 9.87], [-4.918, 3.493, 9.996], [-1.358, 1.503, 10.666], [1.161, 2.18, 11.221], [-1.335, 5.721, 11.712], [-2.158, 3.563, 12.271], [0.432, 4.275, 12.758], [-3.093, 5.88, 13.409], [-0.475, 2.234, 13.475], [-3.937, 3.724, 14.155], [-1.348, 4.594, 14.524], [1.178, 3.832, 15.22], [-2.171, 2.484, 15.241], [0.399, 1.672, 15.845], [-2.13, 6.188, 16.271], [-0.528, 4.028, 16.894], [-2.906, 4.021, 16.945], [-1.37, 1.876, 17.663], [1.219, 2.745, 17.977], [-1.356, 5.598, 18.683], [0.41, 0.642, 18.768], [-2.108, 3.461, 19.436]]}, "structure_relaxed_in_r2scan": {"lattice_angstrom": [[2.555, 3.613, 0.0], [-5.11, 3.613, 0.0], [-1.437, 1.103, 33.06]], "species": ["Si", "Rh", "Si", "Rh", "Rh", "Rh", "Si", "Si", "Si", "B", "N", "N", "B", "B", "N", "N", "N", "B", "B", "B", "N", "B", "B", "N", "N", "B", "N", "B", "N", "N", "B", "B", "N", "N", "N", "N", "B", "B", "B", "N", "N", "N", "B", "B", "B", "N", "N", "N", "B", "B", "B", "N", "N", "N", "B", "B", "B", "N", "N", "N", "B", "B", "B", "N", "N", "N", "B", "B", "B", "N", "B", "B", "B", "N", "N", "N", "N", "B", "N", "B", "B", "B", "B", "N", "B", "N", "N", "B", "N", "N", "B", "N", "B", "Rh", "Si", "Si", "Rh", "Rh", "Rh", "Si", "Si", "Si", "Rh", "Rh", "Rh", "Rh", "Si", "Si", "Si", "Si", "Rh", "Rh", "Rh", "Rh", "Si", "Si"], "cartesian_positions_angstrom": [[1.959, 3.374, -13.185], [-3.882, 4.866, -12.518], [-1.545, 4.558, -12.515], [-2.485, 2.457, -11.883], [-2.514, 6.764, -10.73], [-0.086, 3.422, -10.685], [-3.894, 5.102, -10.05], [-1.185, 1.502, -10.024], [-0.894, 5.727, -9.614], [-0.009, 3.677, -8.314], [-1.293, 4.498, -8.266], [-3.823, 4.533, -8.272], [0.015, 0.058, -8.295], [-2.596, 3.576, -8.261], [1.284, 4.522, -8.252], [0.002, 2.72, -7.063], [-2.542, 6.334, -7.042], [1.29, 1.838, -7.044], [-1.275, 1.827, -7.015], [-1.285, 5.414, -6.996], [-2.561, 2.702, -6.979], [0.007, 0.023, -5.751], [-0.0, 3.629, -5.755], [-3.827, 4.534, -5.749], [-1.273, 0.912, -5.742], [-2.557, 3.616, -5.732], [-1.283, 4.521, -5.733], [1.277, 1.813, -4.473], [0.0, 2.715, -4.476], [-2.556, 6.332, -4.475], [-1.276, 1.81, -4.468], [-1.28, 5.424, -4.464], [-2.557, 2.712, -4.457], [-1.278, 4.517, -3.194], [-3.832, 4.517, -3.194], [-1.278, 0.903, -3.194], [-2.555, 3.613, -3.194], [-5.11, 3.613, -3.194], [0.0, 3.613, -3.194], [-2.555, 2.71, -1.916], [-2.555, 6.323, -1.916], [0.0, 2.71, -1.916], [-1.278, 5.42, -1.916], [1.278, 1.807, -1.916], [-1.278, 1.807, -1.916], [-1.278, 4.517, -0.639], [-3.832, 4.517, -0.639], [-1.278, 0.903, -0.639], [-2.555, 3.613, -0.639], [0.0, 0.0, -0.639], [0.0, 3.613, -0.639], [-2.555, 2.71, 0.639], [-2.555, 6.323, 0.639], [0.0, 2.71, 0.639], [-1.278, 5.42, 0.639], [-3.832, 5.42, 0.639], [-1.278, 1.807, 0.639], [-1.278, 4.517, 1.916], [-3.832, 4.517, 1.916], [-1.278, 0.903, 1.916], [-2.555, 3.613, 1.916], [-5.11, 3.613, 1.916], [0.0, 3.613, 1.916], [-2.555, 2.71, 3.194], [-2.555, 6.323, 3.194], [0.0, 2.71, 3.194], [-1.278, 5.42, 3.194], [1.278, 1.807, 3.194], [-1.278, 1.807, 3.194], [-1.277, 4.522, 4.46], [-0.001, 3.618, 4.471], [-2.554, 3.617, 4.469], [0.0, 0.006, 4.474], [-3.832, 4.523, 4.464], [-1.278, 0.91, 4.472], [-2.556, 2.712, 5.734], [0.003, 2.714, 5.74], [-1.276, 5.426, 5.736], [-2.553, 6.336, 5.747], [-1.28, 1.818, 5.754], [1.282, 1.821, 5.741], [0.003, 3.621, 7.018], [-2.568, 3.61, 7.017], [-1.288, 4.504, 7.007], [0.007, 0.034, 7.036], [-3.825, 4.532, 7.02], [1.274, 4.522, 7.054], [-1.303, 5.427, 8.249], [-2.587, 2.68, 8.245], [0.013, 2.701, 8.276], [-3.784, 5.459, 8.276], [-2.536, 6.349, 8.285], [-1.311, 1.87, 8.314], [-2.527, 4.062, 9.858], [-0.242, 3.618, 9.876], [-4.871, 3.526, 10.003], [-1.308, 1.544, 10.723], [1.185, 2.253, 11.238], [-1.312, 5.698, 11.737], [-2.194, 3.588, 12.352], [0.452, 4.324, 12.824], [-3.073, 5.91, 13.42], [-0.441, 2.28, 13.502], [-3.942, 3.752, 14.148], [-1.356, 4.653, 14.585], [1.185, 3.88, 15.24], [-2.166, 2.543, 15.284], [0.43, 1.7, 15.9], [-2.123, 6.25, 16.339], [-0.501, 4.071, 16.954], [-2.873, 4.067, 17.042], [-1.342, 1.907, 17.67], [1.24, 2.788, 18.084], [-1.318, 5.668, 18.796], [0.427, 0.694, 18.842], [-2.062, 3.489, 19.485]]}}, {"contact_face": "(110)", "contact_strains_percent": [-5.5, -5.5], "area_angstrom2": 27.7, "formula": "B45N45Rh16Si17", "electron_barrier_eV": 2.47, "hole_barrier_eV": 3.32, "interface_energy_J_per_m2": 3.64, "rough_electron_barriers_at_the_semiconductors_upper_and_lower_faces_from_the_field_in_its_middle_eV": [2.4, 2.53], "k_mesh": [6, 4, 1], "largest_force_eV_per_angstrom": 0.224, "relaxation_settled": true, "thickest_mixed_layer_angstrom": 0.0, "contact_atoms": 33, "contact_atoms_over_3.6_angstrom_from_the_semiconductors": 24, "structure_from_the_learned_potential": {"lattice_angstrom": [[2.555, 3.613, 0.0], [-5.11, 3.613, 0.0], [-2.597, 0.764, 34.517]], "species": ["Rh", "Si", "Rh", "Rh", "Rh", "Si", "Si", "Si", "B", "N", "B", "N", "N", "B", "N", "N", "B", "B", "N", "B", "B", "B", "N", "N", "B", "N", "N", "N", "B", "B", "N", "B", "N", "N", "N", "B", "B", "B", "N", "N", "N", "B", "B", "B", "N", "N", "N", "B", "B", "B", "N", "N", "N", "B", "B", "B", "N", "N", "N", "B", "B", "B", "N", "N", "N", "B", "B", "B", "B", "B", "N", "B", "N", "N", "B", "N", "N", "B", "B", "N", "B", "B", "N", "N", "B", "N", "B", "B", "N", "B", "N", "N", "B", "B", "N", "N", "N", "B", "Si", "Si", "Rh", "Rh", "Rh", "Rh", "Si", "Si", "Si", "Si", "Rh", "Rh", "Rh", "Rh", "Si", "Si", "Si", "Si", "Rh", "Rh", "Rh", "Rh", "Si", "Si", "Si"], "cartesian_positions_angstrom": [[-1.152, 1.602, -12.478], [-0.95, 5.452, -12.427], [-2.623, 3.991, -11.782], [-2.521, 6.793, -10.768], [-0.08, 3.447, -10.646], [-3.888, 5.095, -10.052], [-1.26, 1.616, -9.967], [-0.97, 5.581, -9.686], [-0.008, 3.647, -8.284], [-3.816, 4.487, -8.292], [0.01, 0.04, -8.256], [-1.308, 4.465, -8.247], [-1.26, 0.876, -8.246], [-2.576, 3.565, -8.223], [0.007, 2.688, -7.064], [-2.549, 6.3, -7.057], [1.284, 1.805, -7.029], [-1.266, 1.799, -7.0], [-2.56, 2.667, -6.992], [-1.288, 5.391, -6.982], [0.002, -0.001, -5.733], [0.006, 3.605, -5.739], [-3.834, 4.511, -5.752], [-1.272, 0.893, -5.742], [-2.558, 3.601, -5.719], [-1.28, 4.498, -5.731], [-0.001, 2.701, -4.476], [-2.552, 6.315, -4.478], [1.277, 1.804, -4.463], [-1.276, 1.799, -4.457], [-2.556, 2.7, -4.463], [-1.276, 5.412, -4.453], [-1.278, 4.517, -3.194], [-3.832, 4.517, -3.194], [-1.278, 0.903, -3.194], [-2.555, 3.613, -3.194], [-5.11, 3.613, -3.194], [0.0, 3.613, -3.194], [-2.555, 2.71, -1.916], [-2.555, 6.323, -1.916], [0.0, 2.71, -1.916], [-1.278, 5.42, -1.916], [1.278, 1.807, -1.916], [-1.278, 1.807, -1.916], [-1.278, 4.517, -0.639], [-3.832, 4.517, -0.639], [-1.278, 0.903, -0.639], [-2.555, 3.613, -0.639], [0.0, 0.0, -0.639], [0.0, 3.613, -0.639], [-2.555, 2.71, 0.639], [-2.555, 6.323, 0.639], [0.0, 2.71, 0.639], [-1.278, 5.42, 0.639], [-3.832, 5.42, 0.639], [-1.278, 1.807, 0.639], [-1.278, 4.517, 1.916], [-3.832, 4.517, 1.916], [-1.278, 0.903, 1.916], [-2.555, 3.613, 1.916], [-5.11, 3.613, 1.916], [0.0, 3.613, 1.916], [-2.555, 2.71, 3.194], [-2.555, 6.323, 3.194], [0.0, 2.71, 3.194], [-1.278, 5.42, 3.194], [1.278, 1.807, 3.194], [-1.278, 1.807, 3.194], [-0.002, 3.613, 4.454], [0.001, 0.0, 4.455], [-1.279, 0.899, 4.464], [-2.554, 3.611, 4.464], [-1.278, 4.514, 4.473], [-3.832, 4.513, 4.472], [-1.279, 1.801, 5.725], [-0.0, 2.7, 5.734], [-2.559, 6.313, 5.742], [1.277, 1.798, 5.733], [-1.281, 5.413, 5.738], [-2.559, 2.7, 5.756], [-0.006, -0.01, 6.988], [0.002, 3.61, 6.978], [-1.283, 0.897, 7.003], [-3.838, 4.492, 7.019], [-2.561, 3.606, 7.02], [-1.279, 4.5, 7.029], [-1.286, 1.831, 8.265], [-3.826, 5.39, 8.274], [0.008, 2.666, 8.288], [-1.277, 5.401, 8.307], [-2.554, 6.268, 8.327], [-2.57, 2.68, 8.336], [0.046, 3.699, 9.372], [-0.039, 0.082, 9.416], [-1.271, 0.86, 9.411], [-3.846, 4.463, 9.567], [-1.271, 4.417, 9.549], [-2.563, 3.583, 9.603], [0.909, 1.645, 11.2], [-1.036, 4.491, 11.362], [1.362, 4.007, 11.405], [-2.555, 2.844, 12.086], [-2.575, 5.517, 12.762], [-0.076, 2.543, 13.302], [-4.304, 3.955, 13.377], [0.694, 4.743, 13.864], [-1.808, 3.864, 14.392], [1.672, 2.43, 15.06], [-1.013, 6.028, 15.065], [-0.044, 0.96, 15.756], [-0.069, 3.694, 16.139], [-2.622, 4.426, 16.823], [-1.818, 2.187, 16.886], [-1.852, 6.599, 17.476], [0.696, 2.086, 17.918], [-0.913, 4.25, 18.526], [1.469, 4.251, 18.579], [-2.628, 2.786, 19.262], [-2.668, 5.524, 19.608], [-0.103, 2.677, 20.327], [-4.411, 4.025, 20.38], [0.668, 4.818, 21.09], [-1.903, 3.838, 21.468]]}, "structure_relaxed_in_r2scan": {"lattice_angstrom": [[2.555, 3.613, 0.0], [-5.11, 3.613, 0.0], [-2.618, 0.815, 34.639]], "species": ["Rh", "Si", "Rh", "Rh", "Rh", "Si", "Si", "Si", "B", "N", "B", "N", "N", "B", "N", "N", "B", "B", "N", "B", "B", "B", "N", "N", "B", "N", "N", "N", "B", "B", "N", "B", "N", "N", "N", "B", "B", "B", "N", "N", "N", "B", "B", "B", "N", "N", "N", "B", "B", "B", "N", "N", "N", "B", "B", "B", "N", "N", "N", "B", "B", "B", "N", "N", "N", "B", "B", "B", "B", "B", "N", "B", "N", "N", "B", "N", "N", "B", "B", "N", "B", "B", "N", "N", "B", "N", "B", "B", "N", "B", "N", "N", "B", "B", "N", "N", "N", "B", "Si", "Si", "Rh", "Rh", "Rh", "Rh", "Si", "Si", "Si", "Si", "Rh", "Rh", "Rh", "Rh", "Si", "Si", "Si", "Si", "Rh", "Rh", "Rh", "Rh", "Si", "Si", "Si"], "cartesian_positions_angstrom": [[-1.162, 1.662, -12.452], [-0.958, 5.504, -12.496], [-2.62, 4.029, -11.815], [-2.533, 6.85, -10.731], [-0.065, 3.484, -10.672], [-3.896, 5.121, -10.063], [-1.292, 1.7, -9.948], [-1.032, 5.528, -9.736], [-0.004, 3.676, -8.318], [-3.814, 4.508, -8.293], [0.004, 0.066, -8.31], [-1.314, 4.486, -8.241], [-1.264, 0.918, -8.242], [-2.58, 3.591, -8.234], [0.005, 2.712, -7.06], [-2.553, 6.327, -7.058], [1.286, 1.826, -7.049], [-1.271, 1.817, -7.01], [-2.566, 2.693, -6.996], [-1.297, 5.412, -6.995], [-0.002, 0.011, -5.756], [0.004, 3.619, -5.757], [-3.834, 4.523, -5.756], [-1.275, 0.909, -5.738], [-2.562, 3.613, -5.731], [-1.283, 4.512, -5.731], [0.0, 2.71, -4.477], [-2.555, 6.323, -4.477], [1.276, 1.807, -4.477], [-1.276, 1.806, -4.466], [-2.557, 2.708, -4.462], [-1.279, 5.419, -4.464], [-1.278, 4.517, -3.194], [-3.832, 4.517, -3.194], [-1.278, 0.903, -3.194], [-2.555, 3.613, -3.194], [-5.11, 3.613, -3.194], [0.0, 3.613, -3.194], [-2.555, 2.71, -1.916], [-2.555, 6.323, -1.916], [0.0, 2.71, -1.916], [-1.278, 5.42, -1.916], [1.278, 1.807, -1.916], [-1.278, 1.807, -1.916], [-1.278, 4.517, -0.639], [-3.832, 4.517, -0.639], [-1.278, 0.903, -0.639], [-2.555, 3.613, -0.639], [0.0, 0.0, -0.639], [0.0, 3.613, -0.639], [-2.555, 2.71, 0.639], [-2.555, 6.323, 0.639], [0.0, 2.71, 0.639], [-1.278, 5.42, 0.639], [-3.832, 5.42, 0.639], [-1.278, 1.807, 0.639], [-1.278, 4.517, 1.916], [-3.832, 4.517, 1.916], [-1.278, 0.903, 1.916], [-2.555, 3.613, 1.916], [-5.11, 3.613, 1.916], [0.0, 3.613, 1.916], [-2.555, 2.71, 3.194], [-2.555, 6.323, 3.194], [0.0, 2.71, 3.194], [-1.278, 5.42, 3.194], [1.278, 1.807, 3.194], [-1.278, 1.807, 3.194], [0.004, 3.616, 4.465], [-0.002, -0.001, 4.469], [-1.276, 0.908, 4.465], [-2.56, 3.618, 4.471], [-1.277, 4.515, 4.471], [-3.839, 4.52, 4.473], [-1.279, 1.812, 5.737], [0.002, 2.712, 5.739], [-2.558, 6.321, 5.752], [1.276, 1.805, 5.75], [-1.279, 5.418, 5.75], [-2.559, 2.712, 5.751], [-0.007, 0.001, 7.019], [0.008, 3.624, 7.006], [-1.278, 0.916, 6.997], [-3.838, 4.508, 7.026], [-2.561, 3.616, 7.041], [-1.277, 4.514, 7.025], [-1.286, 1.862, 8.287], [-3.829, 5.405, 8.301], [0.014, 2.69, 8.285], [-1.272, 5.41, 8.329], [-2.554, 6.282, 8.324], [-2.573, 2.708, 8.336], [0.059, 3.694, 9.426], [-0.05, 0.086, 9.447], [-1.27, 0.884, 9.39], [-3.858, 4.488, 9.564], [-1.265, 4.445, 9.546], [-2.564, 3.613, 9.653], [0.908, 1.674, 11.199], [-1.025, 4.589, 11.352], [1.31, 4.029, 11.368], [-2.556, 2.95, 12.011], [-2.563, 5.585, 12.791], [-0.055, 2.618, 13.312], [-4.288, 4.03, 13.41], [0.686, 4.835, 13.907], [-1.787, 3.919, 14.43], [1.65, 2.535, 15.084], [-1.037, 6.106, 15.098], [-0.061, 1.062, 15.747], [-0.07, 3.787, 16.251], [-2.636, 4.528, 16.839], [-1.825, 2.279, 16.93], [-1.881, 6.704, 17.53], [0.699, 2.168, 17.985], [-0.936, 4.362, 18.585], [1.452, 4.351, 18.672], [-2.651, 2.904, 19.261], [-2.676, 5.632, 19.749], [-0.131, 2.757, 20.424], [-4.414, 4.118, 20.47], [0.614, 4.939, 21.137], [-1.948, 3.951, 21.517]]}}], "notes_on_the_results": {"notes": ["the search could add or remove atoms at the chemical potentials given, as if from a reservoir, and the interface energy includes what that gained; had the two crystals been their only source, with pure elements left over, the same cells would give 3.73 J/m², or less if those elements reacted in turn"]}, "run_times": ["structure search with the learned potential PET-MAD, 2 runs (116 to 123 atoms): 691 to 725 s each on 16 vCPUs (Intel Xeon).", "r²SCAN relaxation in our DFT code, 2 runs (116 to 123 atoms): 149 to 240 s each on 16 vCPUs (Intel Xeon).", "r²SCAN single point in our DFT code (116 atoms): 273 s on 16 vCPUs (Intel Xeon).", "r²SCAN single point in our DFT code (123 atoms): 67 s on 16 vCPUs (Intel Xeon)."]}